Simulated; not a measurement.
{"formula": "Ce2RhSi3", "space_group": "P6/mmm", "property": "magnetic moments under pressure", "method": {"name": "r²SCAN, from cells of slightly less and more volume with the shape and atoms relaxed, at 0 K", "program": "dft", "known_error": "In our tests of r²SCAN on three strongly magnetic metals, the net moment's fall with pressure was within 12% of the measured one in two of them, but three times too small in YFe₂, and in 29 crystals whose d ln m/d ln V was 1 or more, another meta-GGA found no magnetic order in half, and typically differed by a factor of two in the rest."}, "notes": ["The remaining notes are on the crystal's structure and ground state.", "A measured crystal that otherwise matches it is reported with a distortion to a lower symmetry, which the calculated one lacks.", "r²SCAN leaves the 4f electron of trivalent Ce at the Fermi level, which can make an insulator a metal. A partly filled 4f shell has several states in r²SCAN, and a calculation can end in one that is up to 0.1 eV per atom above the lowest.", "r²SCAN can give a metal moments that are too large, or that the real one lacks, and can choose the wrong order."], "caution": "Some of these results are doubtful; see the notes after them.", "structure": {"cell": {"a": 8.216, "c": 4.209}, "sites": [["Ce", "1a", 0, 0, 0], ["Ce", "3f", 0.5, 0, 0], ["Rh", "2d", "1/3", "2/3", 0.5], ["Si", "6m", 0.166, 0.332, 0.5]], "relaxed_in": "r²SCAN", "starting_structure": "a measured one from the Crystallography Open Database"}, "values": {"log_moment_slope_with_log_volume": null, "hydrostatic_bulk_modulus_GPa": null}, "ground_state": {"method": "r²SCAN", "program": "dft", "energy_above_hull_meV_per_atom": 0, "magnetic_order": "ferromagnetic", "kind_of_order_is_decided_in_this_method": false}, "notes_on_the_results": {"notes": ["The moments end in another state, even with no strain, so the numbers that follow may be far off, and don't count as results. With 2% less and more volume (steps of 0.02 in ln V), and the shape and atoms relaxed, in the same magnetic order, the pressure changes by +1.94 and −1.67 GPa, which is a bulk modulus of 90.4 GPa. Each 1% of volume changes a by 0.21% and c by 0.57%. The integral of the spin density's size, which is 0.32 μB per atom, changes by −4.67% when squeezed and by +3.82% when stretched, but some spins turn over, so no slope is given.", "Its elastic constants didn't settle whether the structure is mechanically stable, and these results are for it with its symmetry kept.", "The remaining notes are on the crystal's structure and ground state.", "The crystal's relaxation began in space group P-62c with 24 atoms in the primitive cell, and ended within 0.03 Å of the higher symmetry of space group P6/mmm.", "The magnetic order is undecided, since the lowest states are too close to rank with confidence.", "A distortion to a lower symmetry shifts atoms by up to 0.03 Å, which is averaged out in the structure that is given."]}, "run_times": {"this_property": ["r²SCAN relaxation in a fixed cell, with its SCF unconverged (24 atoms, 6×6×6 k-mesh, spin-polarised): 16 min on 16 vCPUs (Intel Xeon).", "r²SCAN relaxation in a fixed cell (24 atoms, 6×6×6 k-mesh, spin-polarised, 4 steps): 34 min on 32 vCPUs (Intel Xeon).", "r²SCAN relaxation in a fixed cell, 6 runs (24 atoms, 6×6×6 k-mesh, spin-polarised): from 5.1 min (3 steps) to 22 min (6 steps) on 16 vCPUs, summing to 78 min.", "Together these used 43 vCPU-hours."]}}